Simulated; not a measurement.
{"film": "amorphous In–Ga oxide (In:Ga = 1:2)", "defect": "one H in an oxygen vacancy", "method": "Plane-wave PAW DFT in VASP 6.6.1, with the potentials In_d, Ga_d_GW, Zn, O and H, at 450 eV, in a periodic amorphous cell of about 72 metal atoms, made self-consistent at the one k-point (¼, ¼, ¼). Each run begins with a rough one in PBEsol, which in a charged cell gives a BRMIX warning, as it starts from neutral atoms. Every run is a single point at a structure that r²SCAN relaxed in our DFT code, in a cell that a learned potential had quenched. A defect's structure is a minimum from a search about one site. It needn't be the lowest there, nor its charge the stable one. The cell has one defect for about 100 O, and a uniform background cancels any charge. Its O are matched to the perfect film's by the least movement, which also names any vacant site, and a distance from the defect is from the nearest of that site and its H. r²SCAN and LAK are meta-GGAs, and HSE06 is a screened hybrid. A quadrupole coupling, as NMR sees it, is C_Q = eQV_zz/h, where V_zz is the largest principal value in size of the electric field gradient at the nucleus, with the atoms at rest and no spin. η is that tensor's asymmetry, from 0 to 1, and near 1 the sign of C_Q means little. Q is 2.85783 for ²H, −25.58 for ¹⁷O, 772 for ¹¹⁵In, 107 for ⁷¹Ga and 122 for ⁶⁷Zn, in mb (Pyykkö, Mol. Phys. 116, 1328, 2018), the last good to 8%. The cores are frozen, so their polarisation is left out. The atoms described are any H, any hydroxyl's O, the nearest metal to any H on metal and, where electrons are trapped, the nearby metal or pair of metals whose spheres gain most s electrons in r²SCAN. Beside an H, those must also match the metals that hold the electrons in our DFT code. If that leaves no O or no metal, the most changed one is added, which is that within 4 Å whose 1s level the defect moves most, up or down. In, Ga and Zn count as bonded to O within 2.65, 2.35 and 2.5 Å, and to H within 2.45, 2.2 and 2.25, and H to O within 1.3.", "film's_making": "The film is modelled by 8 cubic, periodic and stoichiometric cells of 180 atoms, with no surface and no hydrogen of their own. A learned potential cooled each from a melt, at 10 K/ps from 1,900 to 700 K, at no pressure. r²SCAN relaxed the cells to zero pressure, though a cube keeps a shear stress of about 1 GPa, and aged them: it put a vacancy (neutral, and +2) or a proton at each O, or a hydride beside each metal atom, relaxed, undid that and relaxed again, and kept any form that was over 0.04 eV lower with no O–O or metal–metal bond. A wider search can still find lower ones. A sputtered or ALD film isn't made so, and its structure may differ.", "known_errors": "Against PySCF's r²SCAN with all electrons in 11 small molecules, the gradients at In, Ga and Zn were on average 10 to 12% too small with the usual potentials, and 2 to 4% with semicore ones, which free the next s and p shells. With either they were about 4% too small at O, and 3% too large at H. In four cells of amorphous InGaZnO₄, semicore potentials raised In's by 10%, Ga's by 9% and Zn's by 4%. No value here is corrected for that. In five defects' cells with the usual potentials, a cutoff of 600 eV or four k-points moved an element's in r²SCAN by under 1% on average. No larger cell was tried, and no second code has repeated a film.", "lab_check": "Against seven measured couplings of Zn, Ga and O in crystalline oxides and hydroxides, r²SCAN's median miss was 20%, which misses our bar of 15%, LAK's 20% and HSE06's 18%. r²SCAN's were 20 to 26% too small at three Ga, 43% at the one Zn, and up to 17% too large at three O. With semicore potentials, which we tried afterwards, its median miss was 18%. We found none at In or H, or in a film.", "series": "Quadrupole couplings: single H atoms in oxygen vacancies in amorphous In–Ga oxide (In:Ga = 1:2)", "cell": {"name": "cell 1, site 135", "atoms_with_no_defect": "In24 Ga48 O108", "side_Å": 13.02, "film's_density_g/cm³": 5.82}, "charge": "−1", "hydrogen_is": "H on metal", "metals_about_the_vacant_site_in_the_perfect_film": "InGa3", "atoms_within_4_Å_of_the_defect_or_described_below,_by_their_numbers_in_this_cell,_xyz_in_Å": "the vacant site: 0.30 0.40 -0.41; H 179: 0.00 0.00 0.00; Ga 64: 0.16 -1.18 0.97; In 16: -1.23 1.41 -1.26; Ga 51: 1.83 1.90 0.15; Ga 44: 1.69 -0.71 -2.03; O 123: 1.09 1.30 1.75; O 158: 2.69 0.72 -1.09; O 147: -2.39 -0.51 -0.69; O 96: 1.82 -1.83 -0.56; O 156: -0.10 -1.51 -2.36; O 86: -0.66 -2.73 0.16; Ga 28: -1.58 -2.01 -1.33; O 92: -1.03 -1.13 2.48; O 117: 1.18 0.58 -3.32; O 134: 1.51 -1.82 2.01; O 101: -1.75 1.70 2.02; O 116: 1.84 3.39 -0.92; Ga 67: -2.43 0.04 2.59; Ga 41: -0.15 2.17 2.83; Ga 53: -0.47 -0.39 -3.87; O 79: -1.66 0.95 -3.55; Ga 69: 2.98 -2.36 0.92; Ga 25: 0.42 3.93 -2.16; O 173: -3.05 2.47 -0.58; O 152: 3.50 2.28 0.98; In 11: 3.00 2.22 -2.67; In 8: 0.98 -3.70 -1.10", "about_this_form": ["Its H is bonded as at charge +1, and metals nearby trap the two further electrons. Except in Ga-rich films with no In, such forms nearly always lie over their site's form at +1 in HSE06, even with the Fermi level at the conduction edge."], "nuclei": [{"nucleus": "²H of atom 179", "is": "an H on metal", "neighbours_(and_how_many_O_each_metal_has)": "Ga at 1.53 Å (4 O), In at 2.26 Å (3 O); nearest O at 2.44 and 2.54 Å", "C_Q_MHz": {"r²SCAN": 0.083, "LAK": 0.087, "HSE06": 0.085}, "η": {"r²SCAN": 0.06, "LAK": 0.06, "HSE06": 0.06}}, {"nucleus": "¹⁷O of atom 79", "is": "the most changed O within 4 Å", "neighbours_(and_how_many_O_each_metal_has)": "Ga at 1.83 Å (5 O), Ga at 1.86 Å (4 O), In at 2.37 Å (3 O)", "from_the_defect_Å": 3.74, "in_the_perfect_film": "Ga at 1.85 Å (5 O), Ga at 1.93 Å (5 O), In at 2.18 Å (5 O)", "moved_from_there_Å": 0.32, "in_the_perfect_film_in_r²SCAN": {"C_Q_MHz": 4.94, "η": 0.61}, "C_Q_MHz": {"r²SCAN": 4.02, "LAK": 3.66, "HSE06": 4.23}, "η": {"r²SCAN": 0.48, "LAK": 0.47, "HSE06": 0.48}}, {"nucleus": "⁷¹Ga of atom 64", "is": "the nearest metal to an H on metal", "neighbours": "O at 1.83, 1.93, 1.93 and 2.34 Å; H at 1.53 Å; nearest metal Ga at 3.00 Å", "from_the_defect_Å": 1.53, "in_the_perfect_film": "O at 1.85, 1.93, 1.96, 1.97 and 2.16 Å; nearest metal Ga at 3.04 Å", "moved_from_there_Å": 0.18, "in_the_perfect_film_in_r²SCAN": {"C_Q_MHz": -14.6, "η": 0.9}, "C_Q_MHz": {"r²SCAN": -35.8, "LAK": -36.1, "HSE06": -36.8}, "η": {"r²SCAN": 0.25, "LAK": 0.25, "HSE06": 0.25}}, {"nucleus": "¹¹⁵In of atom 16", "is": "a metal with a share of the trapped electrons", "neighbours": "O at 2.21, 2.32 and 2.37 Å; H at 2.26 Å; nearest metal Ga at 3.14 Å", "from_the_defect_Å": 2.02, "in_the_perfect_film": "O at 2.09, 2.12, 2.14, 2.16 and 2.18 Å; nearest metal Ga at 3.09 Å", "moved_from_there_Å": 0.38, "s_electrons_gained_in_r²SCAN": 0.32, "in_the_perfect_film_in_r²SCAN": {"C_Q_MHz": 211, "η": 0.86}, "C_Q_MHz": {"r²SCAN": -260, "LAK": -270, "HSE06": -273}, "η": {"r²SCAN": 0.41, "LAK": 0.39, "HSE06": 0.4}}], "other_atoms_within_4_Å": {"columns": "the atom (and its neighbours), its distance from the defect in Å, C_Q in MHz in the perfect film in r²SCAN, the same here in r²SCAN, LAK and HSE06, and η here in r²SCAN", "rows": ["Ga 51 (4 O, was 5 O) 2.21 14.9 -19.2 -19.4 -20.2 0.28", "Ga 44 (5 O, was 6 O) 2.40 -26.7 -26.1 -26.4 -27.0 0.44", "O 123 (InGa2) 2.44 4.34 5.41 5.19 5.50 0.77", "O 158 (In2Ga2) 2.51 1.18 2.44 2.36 2.43 0.53", "O 147 (InGa2) 2.54 5.10 5.36 5.02 5.56 0.25", "O 96 (InGa3) 2.64 2.63 4.03 3.83 4.15 0.49", "O 156 (Ga3, was InGa3) 2.77 4.08 3.68 3.42 3.87 0.67", "O 86 (In2Ga2) 2.81 2.50 -2.58 -2.50 -2.61 0.62", "Ga 28 (4 O) 2.88 17.5 15.0 15.0 15.5 0.69", "O 92 (InGa2) 2.92 5.24 4.54 4.26 4.73 0.87", "O 117 (InGa3) 3.04 1.77 -1.87 -1.81 -1.90 0.90", "O 134 (InGa2) 3.11 4.59 4.57 4.24 4.81 0.31", "O 101 (Ga3) 3.17 3.61 4.29 4.06 4.43 0.10", "O 116 (In2Ga2) 3.40 3.07 4.05 3.85 4.13 0.39", "Ga 67 (4 O) 3.55 -17.1 16.5 16.6 17.2 0.84", "Ga 41 (4 O) 3.57 15.7 16.9 16.9 17.1 0.71", "Ga 53 (5 O) 3.64 -17.1 -18.2 -18.2 -18.9 0.45", "Ga 69 (6 O) 3.91 29.0 28.3 28.6 29.1 0.19", "Ga 25 (5 O) 3.94 -17.6 18.6 18.5 19.4 0.75", "O 173 (InGa2) 3.94 2.90 3.19 2.98 3.26 0.51", "O 152 (In3Ga) 3.96 1.29 1.47 1.34 1.56 0.17", "In 11 (6 O) 3.96 -238 214 212 224 0.90", "In 8 (5 O, was 6 O) 3.98 244 -260 -258 -274 0.88"]}, "run_times": ["r²SCAN ground state, with core levels and field gradients, in VASP, 2 runs (180 atoms): 533 to 735 s each on 16 vCPUs (AMD EPYC).", "LAK ground state, with core levels and field gradients, in VASP (180 atoms): 806 s on 16 vCPUs (Intel Xeon).", "HSE06 ground state, with core levels and field gradients, in VASP (180 atoms): 3,503 s on 16 vCPUs (AMD EPYC)."]}